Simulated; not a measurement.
{"formula": "TiO", "space_group": "P1", "property": "relaxed structure and formation energy", "method": {"name": "r²SCAN+U (U = 1.4 eV on Ti)", "program": "dft", "known_error": "On oxides and halides with a U in our tests, it missed measured formation enthalpies by 0.03 eV per atom and volumes by 1% on average. Its competing phases and elements may have used any of our builds. Put on one zero, their energies agreed within 0.13 meV per atom in nine of ten, but about one magnetic run in fifty ended in another state."}, "notes": ["A learned potential took the relaxation's first steps, and DFT finished it. No distortion of lower symmetry was looked for, except any that an order of spins or orbitals brings, so the crystal may be unstable against one.", "The hull is built from a list of measured and predicted phases of these elements, in the same method. Most of those were relaxed by a learned potential and then loosely by DFT, which in a few left the potential's cell as it was.", "The energies of the metals with a U, and of O₂, F₂ and Cl₂, each have a shift that is fitted to measured formation enthalpies.", "A label such as Ti1 counts that element's sites, in the structure's order.", "The formation energy is relative to Ti's fitted energy and O₂'s fitted energy.", "In our tests on six oxides and oxyhalides of Ti or V with one d electron, the gap in r²SCAN with a U was 0.1 to 0.7 eV too narrow in three, but about 0.8 too wide in the three whose measured gaps are only 0.1 to 0.2 eV.", "r²SCAN+U can choose the wrong magnetic order, or give one to a crystal that really has none.", "A U can give moments to a compound with one d electron that really has none, as it does the metal SrVO₃, and VO₂, whose ions really pair."], "caution": "Some of these results are doubtful; see the notes after them.", "structure": {"cell": {"a": 5.268, "b": 5.218, "c": 5.952, "alpha": 105.46, "beta": 89.62, "gamma": 100.75}, "sites": [["Ti", "1a", 0, 0, 0], ["Ti", "1a", 0.0043, 0.0068, 0.4846], ["Ti", "1a", 0.2346, 0.4862, 0.3704], ["Ti", "1a", 0.2799, 0.499, 0.8458], ["Ti", "1a", 0.5284, 0.9892, 0.2334], ["Ti", "1a", 0.7524, 0.4692, 0.5949], ["Ti", "1a", 0.7574, 0.4552, 0.1136], ["O", "1a", 0.1092, 0.7327, 0.6772], ["O", "1a", 0.1284, 0.7385, 0.1728], ["O", "1a", 0.3738, 0.2486, 0.0588], ["O", "1a", 0.3863, 0.2311, 0.532], ["O", "1a", 0.6422, 0.7254, 0.4094], ["O", "1a", 0.6471, 0.7285, 0.9294], ["O", "1a", 0.9021, 0.2484, 0.8015]], "relaxed_in": "r²SCAN+U (U = 1.4 eV on Ti)", "before_relaxation": {"source": "a calculated one from the Open Quantum Materials Database", "space_group": "P1", "cell": {"a": 5.088, "b": 5.142, "c": 5.844, "alpha": 105.56, "beta": 90.76, "gamma": 99.4}, "sites": [["Ti", "1a", 0, 0, 0], ["Ti", "1a", 0.0046, 0.0076, 0.48], ["Ti", "1a", 0.2425, 0.4791, 0.3737], ["Ti", "1a", 0.275, 0.4853, 0.8344], ["Ti", "1a", 0.5139, 0.997, 0.2403], ["Ti", "1a", 0.7435, 0.4811, 0.6051], ["Ti", "1a", 0.7565, 0.4535, 0.1215], ["O", "1a", 0.1147, 0.742, 0.6771], ["O", "1a", 0.1286, 0.7271, 0.1668], ["O", "1a", 0.376, 0.2414, 0.0464], ["O", "1a", 0.3915, 0.2128, 0.5537], ["O", "1a", 0.634, 0.7312, 0.4136], ["O", "1a", 0.6359, 0.735, 0.9325], ["O", "1a", 0.8885, 0.2444, 0.8007]]}}, "values": {"formation_energy_eV_per_atom": -2.572, "energy_above_hull_meV_per_atom": 49, "band_gap_eV": 0.33, "gap_is_direct": false, "least_direct_gap_eV": 0.75, "density_g_per_cm3": 4.8, "volume_Å3_per_atom": 11.06, "magnetic_order": "ferrimagnetic", "kind_of_order_is_decided_in_this_method": true, "net_moment_μB_per_formula_unit": 0.29, "dimensions_of_bonding": 3, "is_polar": true, "nearest_neighbours_Å": {"Ti–O": 2.06}, "neighbours": {"Ti1, Ti2 and Ti7": "5 O at 2.09 to 2.20 Å and 4 Ti at 2.77 to 2.95 Å [TiO₅ square pyramid]", "Ti3": "5 O at 2.10 to 2.25 Å and 5 Ti at 2.82 to 2.95 Å [TiO₅ square pyramid]", "Ti4": "6 O at 2.06 to 2.25 Å and 2 Ti at 2.82 and 2.90 Å [TiO₆ octahedron, angles 84 to 102°]", "Ti5": "5 O at 2.11 to 2.24 Å and 4 Ti at 2.77 to 2.90 Å [TiO₅ square pyramid]", "Ti6": "5 O at 2.07 to 2.22 Å and 5 Ti at 2.85 to 2.90 Å [TiO₅ square pyramid]", "O1, O3, O5 and O6": "5 Ti at 2.06 to 2.25 Å", "O2": "6 Ti at 2.12 to 2.25 Å", "O4 and O7": "5 Ti at 2.07 to 2.15 Å"}, "lowest_mixture_of_other_formulas": [{"formula": "Ti2O3", "space_group": "Immm", "share_of_atoms": 0.833, "formation_energy_eV_per_atom": -3.146, "structure_is_from": "OQMD"}, {"formula": "Ti", "share_of_atoms": 0.167}], "energy_above_that_mixture_meV_per_atom": 49}, "measured": ["Measured on TiO (cubic NaCl type, Fm-3m): density 4.88 g/cm³.", "Measured on TiO (fcc, Fm-3m): density 4.95 g/cm³.", "Measured on TiO (cubic, Fm-3m): density 4.95 g/cm³ (298 K).", "Measured on TiO (phase not stated): formation enthalpy -2.813 eV/atom (298 K).", "Measured on TiO (phase not stated): formation enthalpy -526.28 kJ/mol (298 K).", "Measured on TiO (phase not stated): formation enthalpy -519.7 kJ/mol (298 K).", "Measured on TiO (Fm-3m): volume 9.11 Å³/atom (diffraction)."], "notes_on_the_results": {"notes": ["Through its 5 to 6 O, each Ti shares edges with 6 to 10 Ti, and corners with 5 to 9 Ti (Ti–O–Ti 81 to 178°).", "Another structure of this formula, one from the Materials Project in space group P-62m, lies 36 meV per atom below the crystal. That structure has a formation energy of −2.609 eV per atom and 10.5 Å³ per atom, and is listed with 6 atoms in its primitive cell. On its own mesh of k-points, that structure's gap is zero in r²SCAN+U (a full calculation may find another magnetic order, and a gap that differs by about 1 eV). The Materials Project or the COD lists a sample in that space group.", "The lowest calculated mixture of competing phases rests on the fitted energy of Ti, with which that metal's compounds are usually off by 0.1 eV for each of its atoms, and seldom by over 0.3. Alloys and other metal-rich compounds of Ti are left out in r²SCAN+U, and one of them might lower the mixture.", "Occupations of the d shells' natural orbitals, out of 1 for each spin, with U = 1.4 eV on Ti: Ti1, majority 0.83, 0.54, 0.23, 0.18, 0.14 and minority 0.21, 0.17, 0.15, 0.10, 0.09; Ti2, majority 0.80, 0.62, 0.22, 0.17, 0.13 and minority 0.20, 0.16 × 2, 0.12, 0.09; Ti3, majority 0.79, 0.58, 0.28, 0.21, 0.18 and minority 0.20, 0.16, 0.13, 0.10, 0.08; Ti4, majority 0.85, 0.77, 0.18, 0.14, 0.13 and minority 0.16, 0.14, 0.10, 0.09, 0.07. Other sites are left out.", "The electrons with a U may settle in several states, and this is the lowest that a search found in this cell.", "The band gap runs from the top of the valence bands at the zone-boundary point k = (0.5, 0, 0) in the majority spin to the bottom of the conduction bands at the zone-boundary point k = (0.5, −0.5, 0) in the other. The least direct gap within one spin lies at the zone-boundary point k = (0.5, 0, 0). Here k is in the reciprocal axes of the conventional cell."]}, "run_times": {"relaxation_and_ground_state": ["The learned potential PET-MAD, first guess at the structure, which DFT may not use (14 atoms): 23 s on 4 vCPUs (AMD EPYC).", "r²SCAN+U single point, 2 runs (14 atoms, spin-polarised): 50 s (36 k-points, light settings) and 9.0 min (72 k-points) on 4 vCPUs.", "r²SCAN+U single point, 24 runs (spin-polarised): from 46 s (14 atoms, 120 k-points, light settings) to 6.1 min (28 atoms, 60 k-points, light settings) on 16 vCPUs (AMD EPYC), summing to 59 min.", "r²SCAN+U search for the lowest filling of the orbitals, 2 runs (14 atoms, 18 k-points, spin-polarised, light settings): 30 s to 6.8 min each on 4 vCPUs.", "r²SCAN+U single point, 5 runs (14 atoms): from 20 s (120 k-points, light settings) to 59 s (72 k-points, spin-polarised) on 4 vCPUs, summing to 3.6 min.", "r²SCAN+U single point, 49 runs (spin-polarised): from 13 s (14 atoms, 144 k-points, light settings) to 5.3 min (28 atoms, 72 k-points, light settings) on 16 vCPUs, summing to 49 min.", "r²SCAN+U relaxation, 6 runs (spin-polarised): from 56 s (14 atoms, 120 k-points, 8 steps) to 9.1 min (28 atoms, 147 k-points, 12 steps) on 16 vCPUs, summing to 23 min.", "r²SCAN+U relaxation, 5 runs (spin-polarised): from 2.8 min (14 atoms, 120 k-points, 8 steps) to 21 min (28 atoms, 140 k-points, 7 steps) on 16 vCPUs, summing to 50 min.", "r²SCAN+U relaxation, 2 runs (14 atoms, 280 k-points, spin-polarised): 28 min (8 steps) and 53 min (11 steps) on 32 vCPUs (Intel Xeon).", "r²SCAN+U relaxation, with its SCF unconverged, 2 runs (14 atoms, 280 k-points, spin-polarised): 3.0 to 5.0 min each on 16 vCPUs (AMD EPYC).", "r²SCAN+U single point with band energies, 3 runs (14 atoms, 280 k-points, spin-polarised): from 23 s (bands at 59 k-points) to 52 s (bands at 429 k-points) on 16 vCPUs, summing to 1.9 min.", "Together these used 96 vCPU-hours."]}}